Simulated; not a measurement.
{"formula": "Ag3SbI2F6", "space_group": "C2/m", "property": "relaxed structure and formation energy", "method": {"name": "r²SCAN", "program": "our DFT code", "known_error": "On oxides and halides in our tests, it missed measured formation enthalpies by 0.07 eV per atom and volumes by 1% on average. Its competing phases and elements may have used any of our builds. Put on one zero, their energies agreed within 0.13 meV per atom in nine of ten, but about one magnetic run in fifty ended in another state."}, "notes": ["The values with spin–orbit coupling rest on a further run, with no atom moved. All the others leave it out. In our tests on six compounds, our DFT code and VASP differed by 0.01 eV per atom on average in the coupling's effect on the formation energy.", "The hull is built from a list of measured and predicted phases of these elements, in the same method. Most of those were relaxed by a learned potential and then loosely by DFT, which in a few left the potential's cell as it was.", "In our tests the cohesive energies of 22 transition metals missed by 0.4 eV per atom on average, and a compound carries its elements' errors in proportion.", "A label such as Ag1 counts that element's sites, in the structure's order.", "Our list of phases has no other structure of this formula, so none was compared.", "r²SCAN puts Cu's and Ag's filled d levels too high, so such a compound's gap is typically 1 to 2 eV too narrow, and can close."], "structure": {"cell": {"a": 14.127, "b": 7.337, "c": 4.874, "beta": 92.77}, "sites": [["Ag", "2a", 0, 0, 0], ["Ag", "4f", 0.25, 0.25, 0.5], ["Sb", "2d", 0, 0.5, 0.5], ["I", "4i", 0.1893, 0, 0.1224], ["F", "4i", 0.3896, 0, 0.7076], ["F", "8j", 0.0561, 0.315, 0.7271]], "relaxed_in": "r²SCAN", "before_relaxation": {"source": "a calculated one from the Alexandria database", "space_group": "C2/m", "cell": {"a": 14.506, "b": 7.473, "c": 5.147, "beta": 97.63}, "sites": [["Ag", "2a", 0, 0, 0], ["Ag", "4f", 0.25, 0.25, 0.5], ["Sb", "2d", 0, 0.5, 0.5], ["I", "4i", 0.1881, 0, 0.1361], ["F", "4i", 0.3949, 0, 0.6936], ["F", "8j", 0.0598, 0.3159, 0.7239]]}}, "values": {"formation_energy_eV_per_atom": -1.593, "energy_above_hull_meV_per_atom": 0, "cohesive_energy_eV_per_atom": 3.17, "band_gap_eV": 2.1, "gap_is_direct": false, "least_direct_gap_eV": 2.12, "density_g_per_cm3": 5.35, "volume_Å3_per_atom": 21.02, "magnetic_order": "none", "formation_energy_with_spin_orbit_eV_per_atom": -1.583, "band_gap_with_spin_orbit_eV": 2.06, "least_direct_gap_with_spin_orbit_eV": 2.1, "dimensions_of_bonding": 3, "is_polar": false, "nearest_neighbours_Å": {"Sb–F": 1.9, "Ag–I": 2.71}, "neighbours": {"Ag1": "2 I at 2.71 Å and 4 F at 2.80 Å", "Ag2": "4 I (2 at 2.71 and 2 at 3.68 Å), 4 F (2 at 2.84 and 2 at 3.04 Å) and 2 Ag at 3.67 Å", "Sb": "6 F at 1.90 Å [SbF₆ octahedron]", "I": "5 Ag (3 at 2.71 and 2 at 3.68 Å)", "F1": "1 Sb at 1.90 Å and 2 Ag at 2.84 Å", "F2": "1 Sb at 1.90 Å and 1 Ag at 2.80 Å (Sb–F–Ag 138°)"}, "shortest_distances_of_other_pairs_Å": {"Ag–Sb": 3.98}, "lowest_mixture_of_other_formulas": [{"formula": "AgSbF6", "space_group": "Ia-3", "share_of_atoms": 0.667, "formation_energy_eV_per_atom": -2.225, "structure_is_from": "the Materials Project"}, {"formula": "AgI", "space_group": "P6_3mc", "share_of_atoms": 0.333, "formation_energy_eV_per_atom": -0.311, "structure_is_from": "the Materials Project"}], "energy_above_that_mixture_meV_per_atom": -6}, "notes_on_the_results": {"notes": ["DFT reaches this structure both by itself and after a learned potential has taken the relaxation's first steps. No distortion of lower symmetry was looked for, except any that an order of spins or orbitals brings, so the crystal may be unstable against one.", "Through its 2 I and 4 F, Ag1 shares edges with 4 Ag, and corners with 4 Ag (Ag–I–Ag 115°) and 4 Sb. Through its 4 I and 4 F, Ag2 shares faces with 2 Ag, edges with 4 Ag and 2 Sb, and corners with 6 Ag. Through its 6 F, Sb shares edges with 4 Ag, and corners with 4 Ag.", "The formation energy is relative to fcc Ag, rhombohedral Sb, solid I₂ and F₂ molecules.", "No moments survive from a start with parallel spins.", "The band gap is indirect, from the zone-boundary point k = (1, 0, −0.5) to Γ. The least direct gap lies at Γ. Here k is in the reciprocal axes of the conventional cell."]}, "run_times": {"relaxation_and_ground_state": ["The learned potential PET-MAD, first guess at the structure, which DFT may not use (12 atoms): 12 s on 4 vCPUs (AMD EPYC).", "Our DFT code, r²SCAN single point, 3 runs (12 atoms): from 9 s (24 k-points) to 24 s (36 k-points, spin-polarised) on 4 vCPUs (Intel Xeon), summing to 56 s.", "Our DFT code, r²SCAN relaxation, 2 runs (12 atoms): 7 s (150 k-points, 2 steps) and 18 s (48 k-points, 8 steps) on 16 vCPUs.", "Our DFT code, r²SCAN relaxation, 2 runs (12 atoms, 24 k-points, 6 steps): 15 to 20 s each on 4 vCPUs (Intel Xeon).", "Our DFT code, r²SCAN single point with band energies (12 atoms, 36 k-points, bands at 85 k-points): 12 s on 16 vCPUs (Intel Xeon).", "Our DFT code, r²SCAN single point with band energies, 2 runs (12 atoms, 36 k-points): 13 s (bands at 10 k-points) and 14 s (bands at 20 k-points) on 4 vCPUs (Intel Xeon).", "Our DFT code, r²SCAN+SOC single point with band energies (12 atoms, 24 k-points, bands at 10 k-points): 6 s on 16 vCPUs (AMD EPYC).", "Together these used 20 vCPU-minutes."]}}